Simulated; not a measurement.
{"material": "amorphous In₆₄Ge₃₀Sn₆ oxide", "nominal_atomic_percent": {"Ge": 11.19, "In": 23.88, "O": 62.69, "Sn": 2.24}, "how_its_cells_were_made": "The learned potential PET-MAD-S 1.6 cooled 6 melts of about 100 atoms (starting temperature 3500 to 3900 K) at 77 to 86 K/ps, with its pressure corrected to DFT's, to 45% of their starting temperature, and then to 300 K in a few ps. VASP, in r²SCAN+rVV10 without spin, then relaxed each glass's atoms and volume at 0 K. Springs kept the hot anions from pairing. So fast a quench leaves more disorder than a real glass has, and the composition may really crystallise or unmix.", "cell": "Number 2 of 6. One cell's values scatter about the glass's.", "atoms_in_the_cell": {"Ge": 11, "In": 24, "O": 62, "Sn": 2}, "structure": {"method": "A learned potential's quench, last relaxed in r²SCAN+rVV10 by our DFT code.", "cubic_cell_side_angstrom": 10.974, "positions_angstrom": {"Ge": [[0.9, 8.0, 1.57], [8.57, 2.91, 4.36], [4.87, 4.7, 4.68], [9.51, 9.08, 6.24], [7.08, 7.66, 7.29], [5.78, 3.89, 7.7], [10.85, 0.73, 4.95], [1.83, 3.1, 2.36], [0.22, 6.59, 6.91], [2.0, 1.22, 9.53], [10.27, 1.74, 7.94]], "In": [[3.69, 4.01, 10.79], [0.53, 0.07, 1.5], [7.18, 4.31, 10.81], [5.53, 1.21, 9.79], [5.68, 1.44, 4.1], [7.28, 0.9, 6.92], [2.66, 10.56, 3.81], [5.52, 9.3, 4.66], [8.38, 1.37, 1.6], [3.01, 5.42, 7.38], [5.43, 7.37, 10.25], [8.65, 7.2, 0.41], [7.79, 6.33, 4.28], [3.36, 1.75, 6.53], [0.23, 7.37, 9.76], [4.51, 9.88, 7.73], [8.87, 5.11, 8.09], [2.65, 6.95, 4.36], [0.74, 3.85, 5.67], [3.21, 9.46, 0.15], [9.26, 9.13, 3.11], [10.28, 3.33, 10.81], [10.6, 5.38, 2.6], [8.2, 10.1, 9.62]], "O": [[8.81, 0.88, 8.4], [7.25, 3.96, 8.65], [3.81, 5.63, 3.24], [1.0, 7.03, 3.05], [0.08, 8.24, 6.19], [4.08, 5.96, 5.7], [8.99, 6.97, 2.63], [9.02, 5.32, 10.24], [0.57, 3.91, 1.34], [7.04, 8.77, 10.94], [4.66, 10.93, 0.26], [9.81, 10.79, 6.12], [3.47, 0.79, 8.62], [8.55, 3.36, 1.02], [6.77, 0.0, 5.16], [4.2, 10.96, 5.96], [4.32, 2.93, 4.68], [0.71, 0.83, 8.4], [2.35, 3.46, 6.92], [1.48, 5.97, 5.76], [1.22, 4.08, 3.71], [1.8, 7.94, 0.02], [7.32, 2.33, 3.22], [6.34, 10.7, 8.49], [10.92, 10.41, 3.69], [10.51, 9.15, 1.47], [4.05, 8.64, 9.29], [1.79, 10.97, 10.74], [6.22, 5.05, 3.54], [8.27, 9.03, 7.52], [3.4, 3.38, 1.75], [5.53, 3.05, 10.7], [5.66, 8.43, 6.61], [7.76, 10.41, 2.41], [2.07, 9.46, 2.06], [4.27, 5.93, 0.34], [10.19, 3.29, 8.75], [2.03, 2.87, 10.06], [3.44, 8.8, 4.59], [6.8, 6.87, 8.8], [10.65, 2.14, 6.25], [4.47, 4.68, 8.64], [8.54, 8.49, 4.91], [1.66, 0.81, 5.25], [6.8, 6.16, 0.8], [4.8, 8.36, 1.28], [9.9, 1.83, 3.81], [5.48, 2.15, 7.61], [10.16, 1.24, 0.5], [9.14, 4.55, 4.0], [7.86, 6.38, 6.39], [9.95, 6.93, 8.17], [8.01, 2.63, 5.97], [7.23, 0.52, 0.04], [6.26, 7.72, 3.48], [6.02, 4.44, 6.1], [10.29, 5.06, 6.53], [4.9, 10.75, 3.06], [10.8, 6.61, 0.77], [1.5, 6.53, 8.26], [9.58, 8.66, 10.12], [1.75, 1.36, 2.6]], "Sn": [[6.1, 10.02, 1.31], [5.27, 6.46, 2.15]]}}, "density": {"method": "The volume that VASP's r²SCAN+rVV10 gave after the learned potential's quench.", "known_error": "It was 4% from the measured density (root mean square) in 45 oxide glasses and dense films.", "g_per_cm3": 6.01}, "thermal_conductivity": {"method": "Calculated by the harmonic theory of Allen and Feldman, in r²SCAN+rVV10 without spin, by our plane-wave PAW DFT code. That relaxed the cell's atoms again at its volume, to 0.003 eV/Å, and found its force constants by perturbation theory, at 500 eV and Γ. They were interpolated to 4×4×4 wavevectors, with the long-ranged forces of the Born charges. A mode's diffusivity sums its couplings to the others by the heat flux, and we gave that sum's delta function a Gaussian's standard deviation of 1.1 meV, which is four spacings of the lower half of the modes. The modes have Bose–Einstein statistics, and the structure is frozen at every temperature. Anharmonicity, the long free paths of sound waves, any electrons' heat and a film's interfaces are left out.", "known_error": "It usually reads low, and it failed its check on films. For about 55 bulk oxide glasses at room temperature, it gave a median 0.8 of the measured value, and 0.65 to 1.1 for eight in ten. About a quarter of those were measured as diffusivities, which we multiplied by our own heat capacities. For 19 oxide and nitride films the median was 0.8 too, but that range was 0.5 to 1.6, and it predicted the changes between one laboratory's films no better than assuming none. In–Zn and In–Ga–Zn oxides read 0.45 to 0.75, and no oxide of Hf or Zr could be checked. Other temperatures are nearly unchecked, and the cold values can be much lower still, as Si₃N₄'s was at 100 K.", "at_300_k_w_per_m_k": 0.671, "along_x_y_and_z_at_300_k_w_per_m_k": [0.652, 0.694, 0.666], "by_temperature_w_per_m_k": {"100 K": 0.394, "150 K": 0.507, "200 K": 0.583, "250 K": 0.634, "300 K": 0.671, "400 K": 0.715, "500 K": 0.739, "600 K": 0.754}}, "dielectric_response": {"method": "Perturbation theory in r²SCAN+rVV10 by our DFT code, on a shifted 2×2×2 mesh, with the ions' part from the harmonic modes at Γ. One soft mode can dominate that part in a cell.", "known_error": "These weren't themselves checked against measurements. In 356 oxide cells both constants were a median 2% above those of a method in VASP, whose static constant erred by about 25% against measured oxides. That one was 1.6 to 1.8 times too high for five of nine films with much La or Zr, and only 0.4 to 0.6 of the four highest measured constants, those of Nb₂O₅, SrTa₂O₆, LaLuO₃ and a bismuth borate.", "electronic_dielectric_constant": 3.99, "static_dielectric_constant": 12.0, "mean_born_charges_e": {"Ge": 3.46, "In": 3.25, "O": -2.0, "Sn": 3.97}}, "run_times": ["r²SCAN+rVV10 relaxation, perturbation theory with a field and Allen–Feldman sums in our DFT code (99 atoms): 686 s on 16 vCPUs (AMD EPYC)."]}